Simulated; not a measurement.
{"material": "amorphous Si₇₈Al₁₄B₈ oxynitride with 14% N", "nominal_atomic_percent": {"Al": 5.06, "B": 2.89, "N": 8.94, "O": 54.91, "Si": 28.2}, "how_its_cells_were_made": "The learned potential PET-MAD-S 1.6 cooled 6 melts of about 101 atoms (starting temperature 4100 to 4500 K) at 110 to 120 K/ps, with its pressure corrected to DFT's, to 45% of their starting temperature, and then to 300 K in a few ps. VASP, in r²SCAN+rVV10 without spin, then relaxed each glass's atoms and volume at 0 K. Springs kept the hot anions from pairing. So fast a quench leaves more disorder than a real glass has, and the composition may really crystallise or unmix.", "caution": "Some of these results are doubtful; see the notes after them.", "cells": 6, "density": {"method": "The volume that VASP's r²SCAN+rVV10 gave after the learned potential's quench.", "known_error": "It was 4% from the measured density (root mean square) in 45 oxide glasses and dense films.", "g_per_cm3": 2.4}, "thermal_conductivity": {"method": "Calculated by the harmonic theory of Allen and Feldman, in r²SCAN+rVV10 without spin, by our plane-wave PAW DFT code. That relaxed each cell's atoms again at its volume, to 0.003 eV/Å, and found its force constants by perturbation theory, at 500 eV and Γ. They were interpolated to 4×4×4 wavevectors, with the long-ranged forces of the Born charges. A mode's diffusivity sums its couplings to the others by the heat flux, and we gave that sum's delta function a Gaussian's standard deviation of 1.6 meV, which is four spacings of the lower half of the modes. The modes have Bose–Einstein statistics, and the structure is frozen at every temperature. Anharmonicity, the long free paths of sound waves, any electrons' heat and a film's interfaces are left out.", "known_error": "It usually reads low, and it failed its check on films. For about 55 bulk oxide glasses at room temperature, it gave a median 0.8 of the measured value, and 0.65 to 1.1 for eight in ten. About a quarter of those were measured as diffusivities, which we multiplied by our own heat capacities. For 19 oxide and nitride films the median was 0.8 too, but that range was 0.5 to 1.6, and it predicted the changes between one laboratory's films no better than assuming none. In–Zn and In–Ga–Zn oxides read 0.45 to 0.75, and no oxide of Hf or Zr could be checked. Other temperatures are nearly unchecked, and the cold values can be much lower still, as Si₃N₄'s was at 100 K.", "numerical_tests": "In tests on three to fourteen oxide cells each, other k-points, a higher cutoff or HSE06 moved the value at 300 K by under 2%. Twice the atoms moved Al₂O₃'s by 2%, and SiO₂'s by −1 ± 8%. VASP's force constants, with our own sum, agreed within 3% in two cells.", "at_300_k_w_per_m_k": 0.937, "its_standard_error_over_the_cells": 0.04, "by_cell_at_300_k_w_per_m_k": {"1": 0.981, "2": 1.02, "3": 0.864, "4": 0.927, "5": 0.81, "6": 1.02}, "thermal_diffusivity_at_300_k_mm2_per_s": 0.526, "by_temperature_w_per_m_k": {"100 K": 0.431, "150 K": 0.621, "200 K": 0.759, "250 K": 0.86, "300 K": 0.937, "400 K": 1.04, "500 K": 1.11, "600 K": 1.15}}, "minimum_thermal_conductivity": {"method": "Cahill and Pohl's formula, for comparison, with the speeds of sound from Voigt's averages of VASP's r²SCAN+rVV10 elastic constants. For those a learned potential proposed how the ions follow a strain.", "known_error": "For about 75 oxides and nitrides, the value at 300 K was a median 1.0 times the measured one, and 0.7 to 1.6 for eight in ten. Such cells' Young's moduli average about a fifth under the measured ones, so the speeds are probably a tenth low.", "longitudinal_and_transverse_speeds_km_per_s": [6.48, 3.83], "at_300_k_w_per_m_k": 1.2, "at_high_temperature_w_per_m_k": 1.4}, "thermodynamics": {"method": "Our harmonic sums over the same r²SCAN+rVV10 modes of our DFT code, at constant volume.", "known_error": "They weren't checked against measurements. They leave out anharmonicity, expansion, the glass transition and the configurational entropy.", "heat_capacity_j_per_g_k": {"100 K": 0.246, "150 K": 0.401, "200 K": 0.533, "250 K": 0.646, "300 K": 0.742, "400 K": 0.888, "500 K": 0.987, "600 K": 1.06}, "vibrational_entropy_at_300_k_j_per_k_and_mole_of_atoms": 13.2, "zero_point_energy_mev_per_atom": 106.0}, "vibrations": {"method": "Our sums over the same harmonic r²SCAN+rVV10 modes and Allen–Feldman diffusivities of our DFT code, with the cells pooled. A participation ratio is 1 where all atoms share a mode's energy equally.", "known_error": "They weren't checked against measurements. In four cells of various glasses, VASP's wavenumbers agreed within about 5 cm⁻¹ (root mean square). So small a cell describes the lowest band poorly, and overstates a localised mode's participation ratio.", "columns": ["per cent of the modes", "their mean diffusivity in mm²/s", "per cent of the conductivity at 300 K", "their mean participation ratio at Γ", "per cent of the infrared intensity at Γ, by the Born charges of every cell"], "by_wavenumber_per_cm": {"0 to 100": [4.5, 0.966, 14.1, 0.43, 0.0], "100 to 200": [10.9, 0.769, 26.2, 0.48, 0.4], "200 to 300": [12.1, 0.617, 21.7, 0.47, 1.4], "300 to 400": [13.0, 0.479, 16.2, 0.48, 4.5], "400 to 500": [11.2, 0.367, 9.3, 0.46, 8.1], "500 to 600": [6.3, 0.319, 3.8, 0.38, 4.1], "600 to 700": [6.3, 0.331, 3.2, 0.33, 3.7], "700 to 800": [7.5, 0.281, 2.6, 0.32, 7.4], "800 to 900": [6.7, 0.175, 1.1, 0.24, 10.2], "900 to 1000": [4.3, 0.103, 0.3, 0.11, 12.8], "1000 to 1100": [7.6, 0.193, 0.8, 0.19, 26.0], "1100 to 1200": [6.0, 0.258, 0.6, 0.18, 12.4], "1200 to 1300": [2.3, 0.18, 0.1, 0.09, 3.8], "1300 to 1400": [0.7, 0.093, 0.0, 0.03, 2.7], "1400 to 1500": [0.3, 0.066, 0.0, 0.03, 1.2], "1500 to 1600": [0.1, 0.052, 0.0, 0.02, 0.6], "1600 to 1700": [0.1, 0.027, 0.0, 0.02, 0.3], "1900 to 2000": [0.1, 0.022, 0.0, 0.02, 0.3]}}, "dielectric_response": {"method": "Perturbation theory in r²SCAN+rVV10 by our DFT code, on a shifted 2×2×2 mesh, with the ions' part from the harmonic modes at Γ. One soft mode can dominate that part in a cell, so these are medians over every cell.", "known_error": "These weren't themselves checked against measurements. In 356 oxide cells both constants were a median 2% above those of a method in VASP, whose static constant erred by about 25% against measured oxides. That one was 1.6 to 1.8 times too high for five of nine films with much La or Zr, and only 0.4 to 0.6 of the four highest measured constants, those of Nb₂O₅, SrTa₂O₆, LaLuO₃ and a bismuth borate.", "electronic_dielectric_constant": 2.42, "static_dielectric_constant": 4.77, "mean_born_charges_e": {"Al": 2.65, "B": 2.22, "N": -1.96, "O": -1.67, "Si": 3.19}}, "notes_on_the_results": {"caution": ["In these cells, as last relaxed in r²SCAN+rVV10 by our DFT code, boron has only two neighbours within 2 Å at 1 of 17 sites. The learned potential's fast quench often leaves such atoms, which a real glass needn't have. In r²SCAN+rVV10, cells with them typically have a harmonic mode at 1,800 to 2,100 cm⁻¹, which cells without them lack."]}, "run_times": ["r²SCAN+rVV10 relaxation, perturbation theory with a field and Allen–Feldman sums in our DFT code, 6 runs (100 to 102 atoms): 288 to 443 s each on 16 vCPUs (AMD EPYC)."]}